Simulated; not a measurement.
{"formula": "La6Sn2GeTe3", "space_group": "C2/m", "property": "electric field gradients and quadrupole couplings", "method": {"name": "r²SCAN+rVV10", "program": "dft", "known_error": "In our tests on 74 crystals, 83 quadrupole couplings of various elements lay typically 10% from the measured ones, and within 25% four times in five, though small ones can be far off."}, "notes": ["The gradients are for atoms at rest. Vzz is the tensor's principal value of largest size. A coupling is the size of eQVzz/h, for the isotope's tabulated quadrupole moment Q (Stone, IAEA, INDC(NDS)-0833, 2021). A site's number counts its element's sites in the structure's order.", "Spin–orbit coupling is left out, which can move the gradients at and beside Sn and Te. In our tests it moved some heavy elements' by next to nothing, and Bi's in Bi₂Se₃ by over half."], "caution": "Some of these results are doubtful; see the notes after them.", "structure": {"cell": {"a": 20.04, "b": 4.57, "c": 9.221, "beta": 103.6}, "sites": [["La", "4i", 0.1592, 0, 0.0858], ["La", "4i", 0.1686, 0, 0.5774], ["La", "4i", 0.4982, 0, 0.7685], ["Sn", "4i", 0.3338, 0, 0.6677], ["Ge", "2a", 0, 0, 0], ["Te", "2c", 0, 0, 0.5], ["Te", "4i", 0.332, 0, 0.1657]], "relaxed_in": "r²SCAN+rVV10", "starting_structure": "a calculated one from the Alexandria database"}, "values": {"sites": {"La1": {"Vzz_1e21_V_per_m2": 0.85, "asymmetry": 0.18, "Vzz_axis": "along its bonds to Ge and Te", "isotope": "139La", "quadrupole_coupling_size_MHz": 4.23, "highest_NQR_line_MHz": 0.903}, "La2": {"Vzz_1e21_V_per_m2": -0.26, "asymmetry": 0.45, "Vzz_axis": "towards a neighbouring Sn", "isotope": "139La", "quadrupole_coupling_size_MHz": 1.29, "highest_NQR_line_MHz": 0.27}, "La3": {"Vzz_1e21_V_per_m2": -0.79, "asymmetry": 0.99, "isotope": "139La", "quadrupole_coupling_size_MHz": 3.92, "highest_NQR_line_MHz": 0.752}, "Sn": {"Vzz_1e21_V_per_m2": -1.47, "asymmetry": 0.33}, "Ge": {"Vzz_1e21_V_per_m2": 1.09, "asymmetry": 0.33, "isotope": "73Ge", "quadrupole_coupling_size_MHz": 5.16, "highest_NQR_line_MHz": 0.852}, "Te1": {"Vzz_1e21_V_per_m2": -3.34, "asymmetry": 0.27}, "Te2": {"Vzz_1e21_V_per_m2": -2.76, "asymmetry": 0.02}}}, "ground_state": {"method": "r²SCAN+rVV10", "program": "dft", "energy_above_hull_meV_per_atom": 28, "magnetic_order": "none"}, "notes_on_the_results": {"notes": ["At La1, a coarser mesh of k-points changes the gradient by 7%.", "At La2, a coarser mesh of k-points changes the gradient by 21%.", "At Sn, Ge, Te1 and Te2, a coarser mesh of k-points may change the gradient by up to a quarter, or by 0.04 × 10²¹ V/m² where it is small.", "Where the asymmetry is near 1, Vzz's sign and axis say little."]}, "run_times": {"this_property": ["r²SCAN+rVV10 single point with electric field gradients, 2 runs (12 atoms): 22 s (240 k-points) and 38 s (525 k-points) on 16 vCPUs (AMD EPYC)."]}}